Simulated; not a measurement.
{"formula": "Sc6NiIn2", "space_group": "P-62m", "property": "a calculation that gave no result", "of": {"calculation": "magnetocrystalline anisotropy", "settings": {"functional": "r2SCAN", "self-consistent": false}}, "method": {"name": "magnetocrystalline anisotropy, for the crystal as relaxed in r²SCAN", "program": "dft"}, "notes": ["The remaining notes are on the crystal's structure and ground state.", "r²SCAN can give a metal moments that are too large, or that the real one lacks, and can choose the wrong order."], "structure": {"cell": {"a": 8.139, "c": 3.482}, "sites": [["Sc", "3f", 0.3924, 0, 0], ["Sc", "3g", 0.7618, 0, 0.5], ["Ni", "1a", 0, 0, 0], ["In", "2d", "1/3", "2/3", 0.5]], "relaxed_in": "r²SCAN", "starting_structure": "a calculated one from the Alexandria database"}, "ground_state": {"method": "r²SCAN", "program": "dft", "energy_above_hull_meV_per_atom": 11, "magnetic_order": "ferromagnetic"}, "notes_on_the_results": {"notes": ["The anisotropy is not settled, since the spins' response to spin–orbit coupling could not be solved."]}, "run_times": {"this_calculation": ["r²SCAN single point with force-theorem magnetic anisotropy, stopped by an error (9 atoms, 275 k-points, spin-polarised): 41 s on 16 vCPUs (AMD EPYC)."]}}